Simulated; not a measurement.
{"formula": "LiPu2Cl8", "space_group": "C2/m", "property": "plasma frequency and Fermi velocity", "method": {"name": "r²SCAN+rVV10", "program": "The DFT code and BoltzTraP2 26.3.1", "known_error": "In our tests on 28 metals, its plasma frequencies missed the measured ones by 13% in the median and were mostly too high, most of all in the magnets Fe and FeSn, at 1.7 and 2.6 times the measured."}, "notes": ["BoltzTraP2 interpolated the bands from 598 irreducible k-points. The sums over the Fermi surface are at 300 K, without spin–orbit coupling. The plasma frequency is Drude's, unscreened. All electrons are taken to have one mean free path λ, which isn't calculated. Correlations that make electrons heavier are left out.", "In reality an actinide's 5f bands are much changed by spin–orbit coupling and by correlation, which are left out, so these figures are only a rough guide wherever those bands reach the Fermi level.", "These are the figures of the magnetic order that is given, and can change much with that order.", "The remaining notes are on the crystal's structure and ground state.", "A partly filled 5f shell has several states in r²SCAN, and a calculation can end in one that is up to 0.1 eV per atom above the lowest, with another gap and another ranking of the magnetic orders.", "r²SCAN+rVV10 can give a metal moments that are too large, or that the real one lacks, and can choose the wrong order."], "caution": "Some of these results are doubtful; see the notes after them.", "structure": {"cell": {"a": 18.232, "b": 3.912, "c": 7.468, "beta": 92.44}, "sites": [["Li", "2a", 0, 0, 0], ["Pu", "4i", 0.348, 0, 0.6878], ["Cl", "4i", 0.1008, 0, 0.5176], ["Cl", "4i", 0.1416, 0, 0.0426], ["Cl", "4i", 0.2681, 0, 0.3314], ["Cl", "4i", 0.4906, 0, 0.7804]], "relaxed_in": "r²SCAN+rVV10", "starting_structure": "a calculated one from the Alexandria database"}, "values": {"plasma_frequency_eV": 0.54, "rms_fermi_velocity_1e5_m_per_s": 0.75, "resistivity_times_mean_free_path_1e-16_ohm_m2": 133, "lowest_plasma_frequency_eV": 0.06, "highest_plasma_frequency_eV": 0.93, "resistivity_times_mean_free_path_along_best_axis_1e-16_ohm_m2": 45.5, "resistivity_times_mean_free_path_along_worst_axis_1e-16_ohm_m2": null, "spin_polarisation_of_current_percent": 100}, "ground_state": {"method": "r²SCAN+rVV10", "program": "dft", "energy_above_hull_meV_per_atom": 26, "magnetic_order": "ferromagnetic", "kind_of_order_is_decided_in_this_method": false}, "notes_on_the_results": {"notes": ["The plasma frequency is 0.93 eV along b, 0.09 at 25° from [10−1] and 0.06 at 20° from [101], with a root mean square of 0.54.", "The resistivity times λ is 45.5 × 10⁻¹⁶ Ω m² along b, 2800 at 13° from [10−1] and 4700 at 33° from [101], with a harmonic mean of 133. A product of over 999 isn't given as a value, since it is only rough, and the k-mesh's noise can make it far too low.", "The mean plasma frequency is 0.54 eV for the majority spin and 0.00 eV for the minority spin, which add in squares. In these sums the two spins have 0.47 and 0.00 states per eV and atom. With one relaxation time, the current's spin polarisation is 100%, in favour of the majority spin.", "A plasma frequency under 0.2 eV may be mostly the k-mesh's noise.", "The remaining notes are on the crystal's structure and ground state.", "The crystal's relaxation moved far from the starting structure.", "The ground state's moments on plutonium are the spins alone, without the orbital moments that spin–orbit coupling brings. The real moments on plutonium, and their order, may be quite different, or they may vanish.", "The magnetic order is undecided, since the lowest states are too close to rank with confidence.", "The ground state's Fermi level lies about 0.2 eV above a gap of about 0.6 eV, with 1 electron between them for every 11 atoms. r²SCAN puts the filled 5f levels of plutonium too high and the empty ones too low, which can close a gap, and then makes its magnetic order unreliable. Such salts are usually insulators, so the real crystal may well have a gap."]}, "run_times": {"this_property": ["r²SCAN+rVV10 single point with band energies, 6 runs (11 atoms, 392 k-points, spin-polarised): from 1.7 min (bands at 82 k-points) to 2.7 min (bands at 299 k-points) on 16 vCPUs (Intel Xeon), summing to 13 min.", "BoltzTraP2, band interpolation and Boltzmann transport, 3 runs (11 atoms, 6 bands): from 4 s (82 irreducible k-points) to 5 s (598 irreducible k-points) on 4 vCPUs (AMD EPYC), summing to 13 s.", "Together these used 3.4 vCPU-hours."]}}